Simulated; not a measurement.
{"series": "Core levels after adsorption of EtOH on the close-packed faces of bare metals", "what_changes": "the metal", "about": "These values are gathered from the members' own records, and the series may have further members that aren't given here. A pair of members is compared in the methods that have both. The methods disagree on it if two put it in opposite orders, each by more than any stated margin, and it's otherwise too close to tell if one is within that margin. Signs are counted likewise. A percentage is null where the mean size is within the margin. Agreement between methods doesn't show that they're right.", "quantities": [{"quantity": "O 1s binding energy from the Fermi level, in eV", "methods_and_checks": ["Plane-wave PAW DFT in VASP 6.6.1, as the difference of total energies with and without a core hole, corrected on a surface for the hole's periodic images. Each functional takes the same structure, which r²SCAN+rVV10 in our DFT code relaxed, mostly from a learned potential's proposal. Each element's binding energies are tied to one measured line, so the functionals' agreement on their size shows little, and it's their changes between members that test them. The runs have a frozen core, and on our test molecules r²SCAN's 2p shifts of Al, Si, P and S were on average 6 to 7% larger than all-electron PySCF's, by up to 0.6 eV, and some metals' were off by as large a share or more. A small shift whose initial- and final-state parts nearly cancel can be off by a larger one. A member with unlike atoms of an element gives the sort that its note names. Unless the quantity names an element, that atom can be of another element from one member to the next, as the one that binds comes first. Outside metals each face has its own zero, its vacuum level, so a change of binding energy between faces includes that of their potentials, and spectra wouldn't show it as it stands. Members can differ in their site and coverage, and their own records have the known errors."], "members": [{"member": "bare Al(111)", "note": "1s of O in EtOH, bonded to H and C, and to Al of the surface; its sort is unchecked against measurements", "r²SCAN": 534.15, "RPBE": 534.04, "PBEsol": 534.1}, {"member": "bare Co(0001)", "note": "1s of O in EtOH, bonded to H and C, and to Co of the surface", "r²SCAN": 533.07, "RPBE": 533.08, "PBEsol": 533.08}, {"member": "bare Cu(111)", "note": "1s of O in EtOH, bonded to H and C, and to Cu of the surface", "r²SCAN": 533.09, "RPBE": 533.06, "PBEsol": 533.04}, {"member": "bare Mo(110)", "note": "1s of O in EtOH, bonded to H and C, and to 2 Mo of the surface", "r²SCAN": 533.8, "RPBE": 533.74, "PBEsol": 533.82}, {"member": "bare Ru(0001)", "note": "1s of O in EtOH, bonded to H and C, and to Ru of the surface", "r²SCAN": 532.88, "RPBE": 532.85, "PBEsol": 532.86}, {"member": "bare Rh(111)", "note": "1s of O in EtOH, bonded to H and C, and to Rh of the surface", "r²SCAN": 532.75, "RPBE": 532.74, "PBEsol": 532.69}, {"member": "bare Pd(111)", "note": "1s of O in EtOH, bonded to H and C, and to Pd of the surface", "r²SCAN": 532.34, "RPBE": 532.32, "PBEsol": 532.28}, {"member": "bare Ta(110)", "note": "1s of O in EtOH, bonded to H and C, and to 2 Ta of the surface", "r²SCAN": 533.74, "RPBE": 533.72, "PBEsol": 533.81}, {"member": "bare W(110)", "note": "1s of O in EtOH, bonded to H and C, and to W of the surface; its sort is unchecked against measurements", "r²SCAN": 533.55, "RPBE": 533.53, "PBEsol": 533.59}, {"member": "bare Ir(111)", "note": "1s of O in EtOH, bonded to H and C, and to Ir of the surface", "r²SCAN": 532.65, "RPBE": 532.66, "PBEsol": 532.66}, {"member": "bare Pt(111)", "note": "1s of O in EtOH, bonded to H and C, and to Pt of the surface", "r²SCAN": 532.23, "RPBE": 532.26, "PBEsol": 532.25}], "agreement": {"margin": 0.1, "all methods": {"on_each_member's_sign": {"agree": 11, "disagree": 0}, "on_each_pair's_order": {"agree": 51, "disagree": 0, "too_close_to_tell": 4}}, "RPBE against r²SCAN": {"on_each_member's_sign": {"agree": 11, "disagree": 0}, "on_each_pair's_order": {"agree": 51, "disagree": 0, "too_close_to_tell": 4}, "mean_difference": -0.0227, "mean_absolute_difference_as_percent_of_the_mean_size": 0.0, "mean_absolute_difference_in_changes_between_members_as_percent_of_their_mean_size": 5.6}, "PBEsol against r²SCAN": {"on_each_member's_sign": {"agree": 11, "disagree": 0}, "on_each_pair's_order": {"agree": 51, "disagree": 0, "too_close_to_tell": 4}, "mean_difference": -0.00636, "mean_absolute_difference_as_percent_of_the_mean_size": 0.0, "mean_absolute_difference_in_changes_between_members_as_percent_of_their_mean_size": 7.0}}}, {"quantity": "shift from free EtOH's O bonded to H and C, in eV", "methods_and_checks": ["Plane-wave PAW DFT in VASP 6.6.1, as the difference of total energies with and without a core hole, corrected on a surface for the hole's periodic images. Each functional takes the same structure, which r²SCAN+rVV10 in our DFT code relaxed, mostly from a learned potential's proposal. Each element's binding energies are tied to one measured line, so the functionals' agreement on their size shows little, and it's their changes between members that test them. The runs have a frozen core, and on our test molecules r²SCAN's 2p shifts of Al, Si, P and S were on average 6 to 7% larger than all-electron PySCF's, by up to 0.6 eV, and some metals' were off by as large a share or more. A small shift whose initial- and final-state parts nearly cancel can be off by a larger one. A member with unlike atoms of an element gives the sort that its note names. Unless the quantity names an element, that atom can be of another element from one member to the next, as the one that binds comes first. Outside metals each face has its own zero, its vacuum level, so a change of binding energy between faces includes that of their potentials, and spectra wouldn't show it as it stands. Members can differ in their site and coverage, and their own records have the known errors."], "members": [{"member": "bare Al(111)", "note": "1s of O in EtOH, bonded to H and C, and to Al of the surface; counted from free EtOH's O bonded to H and C; its sort is unchecked against measurements", "r²SCAN": -0.55, "RPBE": -0.73, "PBEsol": -0.63}, {"member": "bare Co(0001)", "note": "1s of O in EtOH, bonded to H and C, and to Co of the surface; counted from free EtOH's O bonded to H and C", "r²SCAN": -0.68, "RPBE": -0.87, "PBEsol": -0.65}, {"member": "bare Cu(111)", "note": "1s of O in EtOH, bonded to H and C, and to Cu of the surface; counted from free EtOH's O bonded to H and C", "r²SCAN": -0.83, "RPBE": -1.06, "PBEsol": -0.87}, {"member": "bare Mo(110)", "note": "1s of O in EtOH, bonded to H and C, and to 2 Mo of the surface; counted from free EtOH's O bonded to H and C", "r²SCAN": -0.33, "RPBE": -0.54, "PBEsol": -0.27}, {"member": "bare Ru(0001)", "note": "1s of O in EtOH, bonded to H and C, and to Ru of the surface; counted from free EtOH's O bonded to H and C", "r²SCAN": -0.83, "RPBE": -1.02, "PBEsol": -0.8}, {"member": "bare Rh(111)", "note": "1s of O in EtOH, bonded to H and C, and to Rh of the surface; counted from free EtOH's O bonded to H and C", "r²SCAN": -0.88, "RPBE": -1.03, "PBEsol": -0.86}, {"member": "bare Pd(111)", "note": "1s of O in EtOH, bonded to H and C, and to Pd of the surface; counted from free EtOH's O bonded to H and C", "r²SCAN": -1.15, "RPBE": -1.33, "PBEsol": -1.16}, {"member": "bare Ta(110)", "note": "1s of O in EtOH, bonded to H and C, and to 2 Ta of the surface; counted from free EtOH's O bonded to H and C", "r²SCAN": -0.13, "RPBE": -0.35, "PBEsol": -0.14}, {"member": "bare W(110)", "note": "1s of O in EtOH, bonded to H and C, and to W of the surface; counted from free EtOH's O bonded to H and C; its sort is unchecked against measurements", "r²SCAN": -0.3, "RPBE": -0.52, "PBEsol": -0.33}, {"member": "bare Ir(111)", "note": "1s of O in EtOH, bonded to H and C, and to Ir of the surface; counted from free EtOH's O bonded to H and C", "r²SCAN": -0.55, "RPBE": -0.72, "PBEsol": -0.53}, {"member": "bare Pt(111)", "note": "1s of O in EtOH, bonded to H and C, and to Pt of the surface; counted from free EtOH's O bonded to H and C", "r²SCAN": -0.75, "RPBE": -0.94, "PBEsol": -0.75}], "agreement": {"margin": 0.1, "all methods": {"on_each_member's_sign": {"agree": 11, "disagree": 0}, "on_each_pair's_order": {"agree": 45, "disagree": 0, "too_close_to_tell": 10}}, "RPBE against r²SCAN": {"on_each_member's_sign": {"agree": 11, "disagree": 0}, "on_each_pair's_order": {"agree": 46, "disagree": 0, "too_close_to_tell": 9}, "mean_difference": -0.194, "mean_absolute_difference_as_percent_of_the_mean_size": 30.5, "mean_absolute_difference_in_changes_between_members_as_percent_of_their_mean_size": 8.1}, "PBEsol against r²SCAN": {"on_each_member's_sign": {"agree": 11, "disagree": 0}, "on_each_pair's_order": {"agree": 46, "disagree": 0, "too_close_to_tell": 9}, "mean_difference": -0.000909, "mean_absolute_difference_as_percent_of_the_mean_size": 4.7, "mean_absolute_difference_in_changes_between_members_as_percent_of_their_mean_size": 12.9}}}, {"quantity": "C 1s binding energy from the Fermi level, in eV", "methods_and_checks": ["Plane-wave PAW DFT in VASP 6.6.1, as the difference of total energies with and without a core hole, corrected on a surface for the hole's periodic images. Each functional takes the same structure, which r²SCAN+rVV10 in our DFT code relaxed, mostly from a learned potential's proposal. Each element's binding energies are tied to one measured line, so the functionals' agreement on their size shows little, and it's their changes between members that test them. The runs have a frozen core, and on our test molecules r²SCAN's 2p shifts of Al, Si, P and S were on average 6 to 7% larger than all-electron PySCF's, by up to 0.6 eV, and some metals' were off by as large a share or more. A small shift whose initial- and final-state parts nearly cancel can be off by a larger one. A member with unlike atoms of an element gives the sort that its note names. Unless the quantity names an element, that atom can be of another element from one member to the next, as the one that binds comes first. Outside metals each face has its own zero, its vacuum level, so a change of binding energy between faces includes that of their potentials, and spectra wouldn't show it as it stands. Members can differ in their site and coverage, and their own records have the known errors."], "members": [{"member": "bare Al(111)", "note": "1s of C in EtOH, bonded to 2 H, O and C; its own record has a doubt; its sort is unchecked against measurements. With a hole in every cell the work function is under 2 eV, so the species probably draws too many electrons.", "r²SCAN": 287.41, "RPBE": 287.25, "PBEsol": 287.25}, {"member": "bare Co(0001)", "note": "1s of C in EtOH, bonded to 2 H, O and C", "r²SCAN": 286.59, "RPBE": 286.5, "PBEsol": 286.42}, {"member": "bare Cu(111)", "note": "1s of C in EtOH, bonded to 2 H, O and C; its own record has a doubt. With a hole in every cell the work function is under 2 eV, so the species probably draws too many electrons.", "r²SCAN": 286.63, "RPBE": 286.59, "PBEsol": 286.5}, {"member": "bare Mo(110)", "note": "1s of C in EtOH, bonded to 2 H, O and C", "r²SCAN": 286.77, "RPBE": 286.65, "PBEsol": 286.61}, {"member": "bare Ru(0001)", "note": "1s of C in EtOH, bonded to 2 H, O and C", "r²SCAN": 286.34, "RPBE": 286.26, "PBEsol": 286.18}, {"member": "bare Rh(111)", "note": "1s of C in EtOH, bonded to 2 H, O and C", "r²SCAN": 286.22, "RPBE": 286.18, "PBEsol": 286.03}, {"member": "bare Pd(111)", "note": "1s of C in EtOH, bonded to 2 H, O and C", "r²SCAN": 285.92, "RPBE": 285.88, "PBEsol": 285.75}, {"member": "bare Ta(110)", "note": "1s of C in EtOH, bonded to 2 H, O and C", "r²SCAN": 286.6, "RPBE": 286.5, "PBEsol": 286.48}, {"member": "bare W(110)", "note": "1s of C in EtOH, bonded to 2 H, O and C; its sort is unchecked against measurements", "r²SCAN": 286.79, "RPBE": 286.73, "PBEsol": 286.69}, {"member": "bare Ir(111)", "note": "1s of C in EtOH, bonded to 2 H, O and C", "r²SCAN": 286.02, "RPBE": 285.99, "PBEsol": 285.9}, {"member": "bare Pt(111)", "note": "1s of C in EtOH, bonded to 2 H, O and C", "r²SCAN": 285.73, "RPBE": 285.73, "PBEsol": 285.64}], "agreement": {"margin": 0.1, "all methods": {"on_each_member's_sign": {"agree": 11, "disagree": 0}, "on_each_pair's_order": {"agree": 48, "disagree": 0, "too_close_to_tell": 7}}, "RPBE against r²SCAN": {"on_each_member's_sign": {"agree": 11, "disagree": 0}, "on_each_pair's_order": {"agree": 48, "disagree": 0, "too_close_to_tell": 7}, "mean_difference": -0.0691, "mean_absolute_difference_as_percent_of_the_mean_size": 0.0, "mean_absolute_difference_in_changes_between_members_as_percent_of_their_mean_size": 9.7}, "PBEsol against r²SCAN": {"on_each_member's_sign": {"agree": 11, "disagree": 0}, "on_each_pair's_order": {"agree": 50, "disagree": 0, "too_close_to_tell": 5}, "mean_difference": -0.143, "mean_absolute_difference_as_percent_of_the_mean_size": 0.0, "mean_absolute_difference_in_changes_between_members_as_percent_of_their_mean_size": 6.8}}}, {"quantity": "shift from free EtOH's C bonded to 2 H, O and C, in eV", "methods_and_checks": ["Plane-wave PAW DFT in VASP 6.6.1, as the difference of total energies with and without a core hole, corrected on a surface for the hole's periodic images. Each functional takes the same structure, which r²SCAN+rVV10 in our DFT code relaxed, mostly from a learned potential's proposal. Each element's binding energies are tied to one measured line, so the functionals' agreement on their size shows little, and it's their changes between members that test them. The runs have a frozen core, and on our test molecules r²SCAN's 2p shifts of Al, Si, P and S were on average 6 to 7% larger than all-electron PySCF's, by up to 0.6 eV, and some metals' were off by as large a share or more. A small shift whose initial- and final-state parts nearly cancel can be off by a larger one. A member with unlike atoms of an element gives the sort that its note names. Unless the quantity names an element, that atom can be of another element from one member to the next, as the one that binds comes first. Outside metals each face has its own zero, its vacuum level, so a change of binding energy between faces includes that of their potentials, and spectra wouldn't show it as it stands. Members can differ in their site and coverage, and their own records have the known errors."], "members": [{"member": "bare Al(111)", "note": "1s of C in EtOH, bonded to 2 H, O and C; counted from free EtOH's C bonded to 2 H, O and C; its own record has a doubt; its sort is unchecked against measurements. With a hole in every cell the work function is under 2 eV, so the species probably draws too many electrons.", "r²SCAN": -0.86, "RPBE": -1.04, "PBEsol": -1.01}, {"member": "bare Co(0001)", "note": "1s of C in EtOH, bonded to 2 H, O and C; counted from free EtOH's C bonded to 2 H, O and C", "r²SCAN": -0.74, "RPBE": -0.98, "PBEsol": -0.84}, {"member": "bare Cu(111)", "note": "1s of C in EtOH, bonded to 2 H, O and C; counted from free EtOH's C bonded to 2 H, O and C; its own record has a doubt. With a hole in every cell the work function is under 2 eV, so the species probably draws too many electrons.", "r²SCAN": -0.86, "RPBE": -1.06, "PBEsol": -0.94}, {"member": "bare Mo(110)", "note": "1s of C in EtOH, bonded to 2 H, O and C; counted from free EtOH's C bonded to 2 H, O and C", "r²SCAN": -0.94, "RPBE": -1.17, "PBEsol": -1.0}, {"member": "bare Ru(0001)", "note": "1s of C in EtOH, bonded to 2 H, O and C; counted from free EtOH's C bonded to 2 H, O and C", "r²SCAN": -0.95, "RPBE": -1.13, "PBEsol": -1.0}, {"member": "bare Rh(111)", "note": "1s of C in EtOH, bonded to 2 H, O and C; counted from free EtOH's C bonded to 2 H, O and C", "r²SCAN": -0.98, "RPBE": -1.11, "PBEsol": -1.04}, {"member": "bare Pd(111)", "note": "1s of C in EtOH, bonded to 2 H, O and C; counted from free EtOH's C bonded to 2 H, O and C", "r²SCAN": -1.14, "RPBE": -1.31, "PBEsol": -1.2}, {"member": "bare Ta(110)", "note": "1s of C in EtOH, bonded to 2 H, O and C; counted from free EtOH's C bonded to 2 H, O and C", "r²SCAN": -0.86, "RPBE": -1.1, "PBEsol": -0.99}, {"member": "bare W(110)", "note": "1s of C in EtOH, bonded to 2 H, O and C; counted from free EtOH's C bonded to 2 H, O and C; its sort is unchecked against measurements", "r²SCAN": -0.63, "RPBE": -0.85, "PBEsol": -0.74}, {"member": "bare Ir(111)", "note": "1s of C in EtOH, bonded to 2 H, O and C; counted from free EtOH's C bonded to 2 H, O and C", "r²SCAN": -0.76, "RPBE": -0.92, "PBEsol": -0.81}, {"member": "bare Pt(111)", "note": "1s of C in EtOH, bonded to 2 H, O and C; counted from free EtOH's C bonded to 2 H, O and C", "r²SCAN": -0.82, "RPBE": -0.99, "PBEsol": -0.88}], "agreement": {"margin": 0.1, "all methods": {"on_each_member's_sign": {"agree": 11, "disagree": 0}, "on_each_pair's_order": {"agree": 27, "disagree": 0, "too_close_to_tell": 28}}, "RPBE against r²SCAN": {"on_each_member's_sign": {"agree": 11, "disagree": 0}, "on_each_pair's_order": {"agree": 28, "disagree": 0, "too_close_to_tell": 27}, "mean_difference": -0.193, "mean_absolute_difference_as_percent_of_the_mean_size": 22.2, "mean_absolute_difference_in_changes_between_members_as_percent_of_their_mean_size": 27.1}, "PBEsol against r²SCAN": {"on_each_member's_sign": {"agree": 11, "disagree": 0}, "on_each_pair's_order": {"agree": 28, "disagree": 0, "too_close_to_tell": 27}, "mean_difference": -0.0827, "mean_absolute_difference_as_percent_of_the_mean_size": 9.5, "mean_absolute_difference_in_changes_between_members_as_percent_of_their_mean_size": 24.8}}}, {"quantity": "shift from free EtOH's C bonded to 3 H and C, in eV", "methods_and_checks": ["Plane-wave PAW DFT in VASP 6.6.1, as the difference of total energies with and without a core hole, corrected on a surface for the hole's periodic images. Each functional takes the same structure, which r²SCAN+rVV10 in our DFT code relaxed, mostly from a learned potential's proposal. Each element's binding energies are tied to one measured line, so the functionals' agreement on their size shows little, and it's their changes between members that test them. The runs have a frozen core, and on our test molecules r²SCAN's 2p shifts of Al, Si, P and S were on average 6 to 7% larger than all-electron PySCF's, by up to 0.6 eV, and some metals' were off by as large a share or more. A small shift whose initial- and final-state parts nearly cancel can be off by a larger one. A member with unlike atoms of an element gives the sort that its note names. Unless the quantity names an element, that atom can be of another element from one member to the next, as the one that binds comes first. Outside metals each face has its own zero, its vacuum level, so a change of binding energy between faces includes that of their potentials, and spectra wouldn't show it as it stands. Members can differ in their site and coverage, and their own records have the known errors."], "members": [{"member": "bare Al(111)", "note": "1s of C in EtOH, bonded to 3 H and C; counted from free EtOH's C bonded to 3 H and C; its own record has a doubt; its sort is unchecked against measurements. With a hole in every cell the work function is under 2 eV, so the species probably draws too many electrons.", "r²SCAN": -0.57, "RPBE": -0.74, "PBEsol": -0.69}, {"member": "bare Co(0001)", "note": "1s of C in EtOH, bonded to 3 H and C; counted from free EtOH's C bonded to 3 H and C; its own record has a doubt. With a hole in every cell the work function is under 2 eV, so the species probably draws too many electrons.", "r²SCAN": -0.74, "RPBE": -0.83, "PBEsol": -0.71}, {"member": "bare Cu(111)", "note": "1s of C in EtOH, bonded to 3 H and C; counted from free EtOH's C bonded to 3 H and C; its own record has a doubt. With a hole in every cell the work function is under 2 eV, so the species probably draws too many electrons.", "r²SCAN": -0.77, "RPBE": -0.95, "PBEsol": -0.84}, {"member": "bare Mo(110)", "note": "1s of C in EtOH, bonded to 3 H and C; counted from free EtOH's C bonded to 3 H and C", "r²SCAN": -0.45, "RPBE": -0.62, "PBEsol": -0.48}, {"member": "bare Ru(0001)", "note": "1s of C in EtOH, bonded to 3 H and C; counted from free EtOH's C bonded to 3 H and C", "r²SCAN": -1.02, "RPBE": -1.17, "PBEsol": -1.06}, {"member": "bare Rh(111)", "note": "1s of C in EtOH, bonded to 3 H and C; counted from free EtOH's C bonded to 3 H and C", "r²SCAN": -1.02, "RPBE": -1.12, "PBEsol": -1.08}, {"member": "bare Pd(111)", "note": "1s of C in EtOH, bonded to 3 H and C; counted from free EtOH's C bonded to 3 H and C", "r²SCAN": -1.19, "RPBE": -1.34, "PBEsol": -1.26}, {"member": "bare Ta(110)", "note": "1s of C in EtOH, bonded to 3 H and C; counted from free EtOH's C bonded to 3 H and C", "r²SCAN": -0.32, "RPBE": -0.49, "PBEsol": -0.41}, {"member": "bare W(110)", "note": "1s of C in EtOH, bonded to 3 H and C; counted from free EtOH's C bonded to 3 H and C; its sort is unchecked against measurements", "r²SCAN": -0.57, "RPBE": -0.77, "PBEsol": -0.68}, {"member": "bare Ir(111)", "note": "1s of C in EtOH, bonded to 3 H and C; counted from free EtOH's C bonded to 3 H and C", "r²SCAN": -0.8, "RPBE": -0.92, "PBEsol": -0.84}, {"member": "bare Pt(111)", "note": "1s of C in EtOH, bonded to 3 H and C; counted from free EtOH's C bonded to 3 H and C", "r²SCAN": -0.89, "RPBE": -1.03, "PBEsol": -0.94}], "agreement": {"margin": 0.1, "all methods": {"on_each_member's_sign": {"agree": 11, "disagree": 0}, "on_each_pair's_order": {"agree": 44, "disagree": 0, "too_close_to_tell": 11}}, "RPBE against r²SCAN": {"on_each_member's_sign": {"agree": 11, "disagree": 0}, "on_each_pair's_order": {"agree": 45, "disagree": 0, "too_close_to_tell": 10}, "mean_difference": -0.149, "mean_absolute_difference_as_percent_of_the_mean_size": 19.7, "mean_absolute_difference_in_changes_between_members_as_percent_of_their_mean_size": 12.7}, "PBEsol against r²SCAN": {"on_each_member's_sign": {"agree": 11, "disagree": 0}, "on_each_pair's_order": {"agree": 45, "disagree": 0, "too_close_to_tell": 10}, "mean_difference": -0.0591, "mean_absolute_difference_as_percent_of_the_mean_size": 8.5, "mean_absolute_difference_in_changes_between_members_as_percent_of_their_mean_size": 15.0}}}, {"quantity": "shift from the substrate's own line, of a surface atom that the species has changed, in eV", "methods_and_checks": ["Plane-wave PAW DFT in VASP 6.6.1, as the difference of total energies with and without a core hole, corrected on a surface for the hole's periodic images. Each functional takes the same structure, which r²SCAN+rVV10 in our DFT code relaxed, mostly from a learned potential's proposal. Each element's binding energies are tied to one measured line, so the functionals' agreement on their size shows little, and it's their changes between members that test them. The runs have a frozen core, and on our test molecules r²SCAN's 2p shifts of Al, Si, P and S were on average 6 to 7% larger than all-electron PySCF's, by up to 0.6 eV, and some metals' were off by as large a share or more. A small shift whose initial- and final-state parts nearly cancel can be off by a larger one. A member with unlike atoms of an element gives the sort that its note names. Unless the quantity names an element, that atom can be of another element from one member to the next, as the one that binds comes first. Outside metals each face has its own zero, its vacuum level, so a change of binding energy between faces includes that of their potentials, and spectra wouldn't show it as it stands. Members can differ in their site and coverage, and their own records have the known errors."], "members": [{"member": "bare Al(111)", "note": "2p3/2 of surface Al bonded to 9 Al, and to O of the species; its sort is unchecked against measurements", "r²SCAN": 0.56, "RPBE": 0.57, "PBEsol": 0.55}, {"member": "bare Co(0001)", "note": "2p3/2 of surface Co bonded to 9 Co, and to O of the species; its own record has a doubt", "r²SCAN": -0.1, "RPBE": -0.15, "PBEsol": -0.14}, {"member": "bare Cu(111)", "note": "2p3/2 of surface Cu bonded to 9 Cu, and to O of the species", "r²SCAN": -0.38, "RPBE": -0.38, "PBEsol": -0.38}, {"member": "bare Mo(110)", "note": "3d5/2 of surface Mo bonded to 10 Mo, and to O of the species", "r²SCAN": -0.09, "RPBE": -0.12, "PBEsol": -0.1}, {"member": "bare Ru(0001)", "note": "3d5/2 of surface Ru bonded to 9 Ru, and to O of the species", "r²SCAN": -0.17, "RPBE": -0.18, "PBEsol": -0.14}, {"member": "bare Rh(111)", "note": "3d5/2 of surface Rh bonded to 9 Rh, and to O of the species", "r²SCAN": -0.2, "RPBE": -0.23, "PBEsol": -0.21}, {"member": "bare Pd(111)", "note": "3d5/2 of surface Pd bonded to 9 Pd, and to O of the species", "r²SCAN": -0.13, "RPBE": -0.16, "PBEsol": -0.15}, {"member": "bare Ta(110)", "note": "4f7/2 of surface Ta bonded to 10 Ta, and to O of the species", "r²SCAN": 0.52, "RPBE": 0.49, "PBEsol": 0.51}, {"member": "bare W(110)", "note": "4f7/2 of surface W bonded to 10 W, and to O of the species; its sort is unchecked against measurements", "r²SCAN": 0.05, "RPBE": 0.05, "PBEsol": 0.06}, {"member": "bare Ir(111)", "note": "4f7/2 of surface Ir bonded to 9 Ir, and to O of the species", "r²SCAN": -0.17, "RPBE": -0.19, "PBEsol": -0.17}, {"member": "bare Pt(111)", "note": "4f7/2 of surface Pt bonded to 9 Pt, and to O of the species", "r²SCAN": -0.11, "RPBE": -0.14, "PBEsol": -0.13}], "agreement": {"margin": 0.1, "all methods": {"on_each_member's_sign": {"agree": 8, "disagree": 0, "too_close_to_tell": 3}, "on_each_pair's_order": {"agree": 34, "disagree": 0, "too_close_to_tell": 21}}, "RPBE against r²SCAN": {"on_each_member's_sign": {"agree": 8, "disagree": 0, "too_close_to_tell": 3}, "on_each_pair's_order": {"agree": 34, "disagree": 0, "too_close_to_tell": 21}, "mean_difference": -0.02, "mean_absolute_difference_as_percent_of_the_mean_size": 9.7, "mean_absolute_difference_in_changes_between_members_as_percent_of_their_mean_size": 6.6}, "PBEsol against r²SCAN": {"on_each_member's_sign": {"agree": 8, "disagree": 0, "too_close_to_tell": 3}, "on_each_pair's_order": {"agree": 34, "disagree": 0, "too_close_to_tell": 21}, "mean_difference": -0.00727, "mean_absolute_difference_as_percent_of_the_mean_size": 6.5, "mean_absolute_difference_in_changes_between_members_as_percent_of_their_mean_size": 6.5}}}]}